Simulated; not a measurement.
{"case": "Zr in place of Mo at the interface of MoSi₂(001) on Si(110)", "method": "The results below are calculated by density functional theory, and not measured. Each follows the name of its functional. The learned potential PET-MAD relaxed 157 starting structures. From its lowest and undistorted sites, r²SCAN in our DFT code (PAW, 500 eV, Gaussian smearing of 0.1 eV) relaxed 8 to 0.02 eV/Å on a shifted 3×3 k-mesh, and gave the listed sites' values on 6×5. The slab has a dipole correction. Its two ends are held, at the distance that PET-MAD's relaxation or else the clean cell gave, unless r²SCAN's stress across it was over 0.3 GPa and so reset that. HSE06, also in our DFT code, ran on the whole cell at r²SCAN's structures. Its value is its difference from r²SCAN on 4×3, added to r²SCAN's. Taking that on 3×3 instead moves the energies and shifts that are given by up to 0.02 eV. For 2 of HSE06's sites our DFT code warned that a state with a gap or unpaired electrons might lie lower, which wasn't pursued. Band edges are the bulk crystal's in the same functional, placed in the cell by the potential at its atoms. For the lower density, only each region's lowest site, and any undistorted rival of a distorted one, were relaxed again by r²SCAN in a wider cell, with spin where they had it and values on 3×3. The meshes leave a change of under about 0.03 eV between the densities unresolved. A site has spin only where a moment is given. Nothing has spin–orbit coupling.", "check_against_measurements": "This method failed its check against measurements: r²SCAN missed 14 segregation and partition energies at silicides and germanides by 0.46 eV (root mean square), against 0.28 eV for guessing zero, though nearly all of those rest on one study each and about half weren't at equilibrium. Its shifts at the lowest site missed 22 measured changes in the effective barrier, mostly at unknown densities of dopant, by 0.26 eV, against 0.29 eV for guessing no change, and had the right sign for only 11 of the 15 that were 0.1 eV or more. No measurement tested the segregation energy from the semiconductor's interior, which site is lowest, the barriers themselves, or any value in HSE06 or at the lower density.", "numerical_checks": "In 24 cases at contacts, r²SCAN single points in VASP came within 0.08 eV of our DFT code's for one segregation energy each and any shift, and a finer k-mesh moved those by up to 0.04 eV. A longer search found no lower site for that energy but for a form of Se in Si that only a dense sheet can take. A slab thinner by a fifth moved four dopants' energies at one contact by up to 0.07 eV from the semiconductor's interior and 0.13 eV from the metal's.", "limits": "This is one ordered interface at 0 K, with one dopant atom in each cell. It has no steps, dislocations, vacancies, clusters or second phases, which can dominate a real sample, and nothing tests whether so much of the dopant would dissolve.", "interface": "Calculated figures here are r²SCAN's, unless another method is named. MoSi₂ (C11b, space group I4/mmm, with a = 3.20 and c = 7.82 Å before straining) is laid with its (001) face on Si(110), and its [0 1 0] direction along the semiconductor's [1 −1 1]. The semiconductor has r²SCAN's own lattice, and the contact is strained to fit it, by −1.8% along that direction and +4.1% across it. That leaves it under a mean tension of 3.4 GPa, which a relaxed film lacks. That stress lowers a dopant's energy inside the contact by about 0.11 eV for each 5 Å³ that it adds, and does the opposite for one that shrinks the crystal. This orientation was picked because it fits a small cell, and needn't be the one in which a real film grows. The Si ends in a plane of 4 Si (a whole one has 6). The next plane has 3 Si, and the one over it 6 Mo. The bonds from the semiconductor to the contact, up to 1.2 times the sum of the covalent radii, are 12 Si–Mo of 2.51 to 2.69 Å and 6 Si–Si of 2.34 to 2.65 Å. The slab has 29 Å of the semiconductor under 16 Å of the contact. The contact's far face is held on the strained crystal's sites, and is bare. Hydrogen closes every bond of the semiconductor's far face. The learned potential PET-MAD searched over where each crystal ends and how the two lie, with single atoms of Mo and Si added or removed, and r²SCAN relaxed 5 of its lowest structures. The lowest of those was taken. Short anneals with that potential then found no lower arrangement of the same atoms. The search may have missed a lower structure, and kept only abrupt ones, so any mixing or further reaction of the two crystals is left out. The structure wasn't compared with a measured one.", "definitions": "The segregation energy is that of the cell with Zr on the lowest site found at the interface, less that with it on the lowest found in one side's interior, both in place of Mo. It is negative where the dopant prefers the interface, which reaches from about 3.3 Å under the boundary to 3.4 Å over it. The boundary is the height at which Si, below, meets MoSi₂. The energies in sites count from that lowest site at the interface. Every cell is neutral and has one dopant, so in an interior too the dopants form a sheet. Its carriers can pass to the other side, 1 to 2 nm away, so that reference isn't a bulk crystal's at a set Fermi level. The shift is the doped cell's barrier for electrons less the clean cell's, from the electrostatic potential at the deep atoms of each side, so that it includes any band bending in the first 1 to 2 nm. The barrier for holes changes by as much the other way. A barrier lies between the Fermi level and a band edge of bulk Si, and is negative where the Fermi level is in that band. Zr was also tried in place of Si or as an interstitial, with DFT only where the potential put that near the lowest. Sites that replace different atoms are compared at the chemical potentials that the crystals Si and MoSi₂ set.", "warnings": ["In r²SCAN the fit leaves MoSi₂ under a mean tension of 3.4 GPa, which can move a misfitting dopant's energy there by tenths of an eV from a relaxed film's.", "Some of these results are doubtful; see the notes after them."], "dopant_density_in_1e14_per_cm2": 1.59, "segregation_energy_eV": {"from the interior of MoSi₂": {"r2SCAN": -1.64, "HSE06": -2.04}}, "electron_barrier_shift_eV": {"r2SCAN": -0.05, "HSE06": -0.03}, "lowest_site_at_the_interface": {"relaxed_in": "r2SCAN", "place": "the second atomic layer of MoSi₂", "sort": "in place of Mo", "height_over_the_boundary_A": 1.1, "neighbours": "9 Si at 2.74 to 2.88 Å and 4 Mo at 3.10 to 3.35 Å", "replaces_atom": 112}, "barriers_eV": {"r2SCAN": {"clean": {"for electrons": 0.54, "for holes": 0.24}, "doped": {"for electrons": 0.49, "for holes": 0.29}}, "HSE06": {"clean": {"for electrons": 0.7, "for holes": 0.45}, "doped": {"for electrons": 0.67, "for holes": 0.48}}}, "at_a_lower_density_in_r2SCAN": {"dopant_density_in_1e14_per_cm2": 0.8, "segregation_energy_eV": {"from the interior of MoSi₂": -1.57}, "electron_barrier_shift_eV": 0.0, "neighbours_at_the_interface": "9 Si at 2.75 to 2.89 Å and 4 Mo at 3.07 to 3.34 Å"}, "over_all_sorts_of_site_in_r2SCAN": {"lowest_sort": {"at the interface": "in place of Mo", "inside Si": "as an interstitial", "inside MoSi₂": "in place of Mo"}, "segregation_energy_eV": {"from the interior of Si": -4.08, "from the interior of MoSi₂": -1.64}, "electron_barrier_shift_eV": -0.05}, "sites": [{"relaxed_in": "r2SCAN", "place": "the interior of Si", "sort": "as an interstitial", "height_over_the_boundary_A": -13.8, "neighbours": "10 Si at 2.50 to 2.86 Å", "counts_as_the_interface": false, "energy_eV": {"r2SCAN": 4.08}, "raises_the_upper_ends_levels_against_the_lowers_by_eV": {"r2SCAN": 0.36}}, {"relaxed_in": "r2SCAN", "place": "the second atomic layer of MoSi₂", "sort": "in place of Mo", "height_over_the_boundary_A": 1.1, "neighbours": "10 Si at 2.66 to 3.24 Å and 4 Mo at 3.19 to 3.37 Å", "replaces_atom": 107, "largest_move_of_another_atom_A": 0.7, "counts_as_the_interface": true, "energy_eV": {"r2SCAN": 0.25}, "electron_barrier_shift_eV": {"r2SCAN": -0.14}}, {"relaxed_in": "r2SCAN", "place": "the second atomic layer of MoSi₂", "sort": "in place of Mo", "height_over_the_boundary_A": 1.1, "neighbours": "10 Si at 2.64 to 3.29 Å and 4 Mo at 3.13 to 3.37 Å", "replaces_atom": 102, "largest_move_of_another_atom_A": 0.7, "counts_as_the_interface": true, "energy_eV": {"r2SCAN": 0.58}, "electron_barrier_shift_eV": {"r2SCAN": -0.15}}, {"relaxed_in": "r2SCAN", "place": "the second atomic layer of MoSi₂", "sort": "in place of Mo", "height_over_the_boundary_A": 1.1, "neighbours": "9 Si at 2.74 to 2.88 Å and 4 Mo at 3.10 to 3.35 Å", "replaces_atom": 112, "counts_as_the_interface": true, "energy_eV": {"r2SCAN": 0.0, "HSE06": 0.0}, "electron_barrier_shift_eV": {"r2SCAN": -0.05, "HSE06": -0.03}}, {"relaxed_in": "r2SCAN", "place": "the interior of MoSi₂", "sort": "in place of Mo", "height_over_the_boundary_A": 9.2, "neighbours": "10 Si at 2.68 to 2.70 Å and 4 Mo at 3.16 to 3.34 Å", "replaces_atom": 142, "counts_as_the_interface": false, "energy_eV": {"r2SCAN": 1.64, "HSE06": 2.04}}], "change_in_an_electrons_potential_energy": {"about": "In r²SCAN, with the dopant on that lowest site: the median over the other atoms in slices of 4 Å, against the deep atoms of Si.", "height_over_the_boundary_A": [-29, -26, -22, -19, -15, -10, -6, -2, 2, 6, 11, 14], "eV": [0.0, 0.0, 0.0, 0.0, 0.0, 0.0, -0.01, -0.03, 0.03, 0.02, 0.04, 0.06]}, "structures": {"about": "Cartesian positions in Å, both relaxed in r²SCAN. The doped one has the lowest site at the interface, and began from PET-MAD's relaxed structure. Atoms count from 1.", "cell": [[3.8496, 5.4442, 0.0], [-7.6993, 5.4442, 0.0], [0.0, 0.0, 59.1566]], "boundary_z": 36.88, "held_atoms": [1, 2, 3, 4, 13, 14, 15, 16, 25, 26, 27, 28, 37, 38, 39, 40, 41, 42, 139, 140, 146, 147, 153, 154, 160, 161, 167, 168, 174, 175], "clean": ["Si -1.929 8.173 7.717", "Si -3.854 4.068 7.717", "Si -3.854 5.441 9.626", "Si -1.930 6.800 9.626", "Si -1.930 8.162 11.548", "Si -3.855 4.079 11.548", "Si -3.855 5.440 13.472", "Si -1.930 6.802 13.472", "Si -1.931 8.162 15.397", "Si -3.856 4.079 15.397", "Si -3.856 5.440 17.321", "Si -1.931 6.801 17.321", "Si 1.920 2.729 7.718", "Si -3.854 9.513 7.718", "Si 3.845 5.441 9.627", "Si -5.779 6.801 9.627", "Si 1.920 2.718 11.550", "Si -3.855 9.524 11.550", "Si 3.844 5.440 13.474", "Si -5.780 6.802 13.475", "Si 1.919 2.718 15.400", "Si -3.855 9.524 15.400", "Si 3.843 5.440 17.326", "Si -5.781 6.802 17.327", "Si -1.929 2.729 7.718", "Si -0.005 4.069 7.718", "Si -0.005 5.441 9.627", "Si 1.920 6.801 9.627", "Si -1.930 2.718 11.550", "Si -0.005 4.079 11.550", "Si -0.006 5.440 13.475", "Si 1.919 6.802 13.474", "Si -1.931 2.718 15.400", "Si -0.006 4.079 15.400", "Si -0.007 5.439 17.327", "Si 1.918 6.801 17.326", "H -1.929 7.306 6.500", "H -3.854 4.936 6.500", "H -5.779 7.306 6.501", "H -3.854 10.380 6.501", "H -1.928 1.861 6.502", "H -0.005 4.937 6.502", "Si -1.932 8.162 19.245", "Si -3.857 4.079 19.245", "Si -3.857 5.440 21.168", "Si -1.932 6.801 21.168", "Si -1.932 8.162 23.090", "Si -3.858 4.078 23.090", "Si -3.858 5.441 25.010", "Si -1.933 6.800 25.010", "Si -1.932 8.163 26.928", "Si -3.859 4.078 26.928", "Si 1.918 2.718 19.253", "Si -3.856 9.524 19.252", "Si 3.843 5.441 21.178", "Si -5.781 6.803 21.180", "Si 1.918 2.720 23.109", "Si -3.856 9.526 23.105", "Si 3.845 5.444 25.032", "Si -5.779 6.807 25.038", "Si 1.922 2.727 26.969", "Si -3.851 9.534 26.961", "Si -1.932 2.717 19.252", "Si -0.007 4.079 19.253", "Si -0.008 5.438 21.181", "Si 1.917 6.800 21.178", "Si -1.934 2.715 23.105", "Si -0.009 4.077 23.109", "Si -0.011 5.434 25.038", "Si 1.914 6.797 25.032", "Si -1.941 2.706 26.961", "Si -0.015 4.069 26.969", "Si -3.862 5.448 28.839", "Si -1.931 6.793 28.839", "Si -1.930 8.166 30.740", "Si -3.863 4.074 30.740", "Si -3.856 5.453 32.639", "Si -1.938 6.787 32.639", "Si -1.979 8.250 34.465", "Si -3.817 3.989 34.465", "Si -0.974 8.842 37.241", "Si -2.158 7.004 36.428", "Si 0.004 0.014 28.887", "Si -5.772 6.827 28.908", "Si 1.944 2.757 30.845", "Si -3.827 9.559 30.819", "Si 0.040 0.091 32.716", "Si -5.726 6.874 32.796", "Si 2.008 2.859 34.716", "Si -3.801 9.745 34.688", "Si -5.414 7.836 37.021", "Si -0.020 5.413 28.908", "Si 1.903 6.782 28.887", "Si -1.967 2.681 30.819", "Si -0.039 4.039 30.845", "Si -0.069 5.366 32.796", "Si 1.865 6.705 32.716", "Si -1.995 2.494 34.688", "Si -0.105 3.936 34.716", "Si -0.383 4.403 37.021", "Si -2.190 1.627 36.955", "Mo -5.230 5.653 38.334", "Si -5.141 5.675 40.923", "Si -2.899 6.119 39.509", "Mo -3.545 10.658 42.209", "Si -5.149 5.666 43.488", "Mo -2.556 3.829 38.359", "Si -2.568 3.867 40.921", "Si -0.334 4.302 39.590", "Mo -0.974 8.842 42.215", "Si -2.575 3.848 43.487", "Mo -0.003 2.035 38.322", "Si -0.007 2.038 40.911", "Si -5.464 7.937 39.590", "Mo 1.596 7.025 42.209", "Si -0.013 2.033 43.492", "Mo -3.242 8.410 38.359", "Si -3.230 8.372 40.921", "Si -0.974 8.842 39.658", "Mo -5.474 7.936 42.212", "Si -3.223 8.391 43.487", "Mo -0.568 6.586 38.334", "Si -0.657 6.564 40.923", "Si -2.225 1.585 39.587", "Mo -2.899 6.119 42.192", "Si -0.650 6.572 43.488", "Mo 1.905 4.759 38.322", "Si 1.908 4.757 40.911", "Si -3.573 10.654 39.587", "Mo -0.325 4.303 42.212", "Si 1.914 4.761 43.492", "Si -3.639 5.235 36.429", "Si -3.608 10.611 36.955", "Si -3.542 10.656 44.826", "Mo 1.913 4.758 46.110", "Si 1.913 4.757 48.728", "Si -3.541 10.656 47.395", "Mo -0.332 4.304 50.020", "Si -0.333 4.304 52.657", "Si 1.913 4.757 51.324", "Si -0.974 8.841 44.827", "Mo -3.220 8.387 46.106", "Si -3.220 8.387 48.728", "Si -0.974 8.841 47.394", "Mo -5.466 7.933 50.020", "Si -5.466 7.933 52.657", "Si -3.220 8.387 51.324", "Si 1.593 7.026 44.826", "Mo -0.654 6.573 46.106", "Si -0.654 6.573 48.728", "Si 1.592 7.026 47.395", "Mo -2.899 6.119 50.019", "Si -2.899 6.118 52.657", "Si -0.653 6.572 51.324", "Si -5.467 7.934 44.827", "Mo -0.012 2.036 46.110", "Si -0.012 2.036 48.728", "Si -5.465 7.934 47.395", "Mo 1.592 7.025 50.021", "Si 1.592 7.026 52.657", "Si -0.012 2.035 51.324", "Si -2.899 6.119 44.822", "Mo -5.144 5.665 46.106", "Si -5.145 5.665 48.728", "Si -2.899 6.119 47.393", "Mo -3.541 10.656 50.021", "Si -3.541 10.655 52.657", "Si -5.145 5.665 51.324", "Si -0.331 4.304 44.827", "Mo -2.578 3.851 46.106", "Si -2.578 3.850 48.728", "Si -0.333 4.304 47.395", "Mo -0.974 8.841 50.018", "Si -0.974 8.841 52.657", "Si -2.578 3.850 51.324"], "doped": ["Si -1.929 8.173 7.690", "Si -3.854 4.068 7.690", "Si -3.854 5.441 9.599", "Si -1.930 6.800 9.599", "Si -1.930 8.160 11.520", "Si -3.855 4.076 11.519", "Si -3.856 5.434 13.442", "Si -1.931 6.795 13.441", "Si -1.932 8.153 15.364", "Si -3.856 4.069 15.363", "Si -3.857 5.427 17.286", "Si -1.932 6.788 17.285", "Si 1.920 2.729 7.691", "Si -3.854 9.513 7.691", "Si 3.845 5.441 9.600", "Si -5.779 6.801 9.600", "Si 1.920 2.716 11.522", "Si -3.855 9.520 11.520", "Si 3.843 5.434 13.444", "Si -5.780 6.795 13.443", "Si 1.918 2.708 15.368", "Si -3.856 9.514 15.366", "Si 3.842 5.427 17.292", "Si -5.782 6.789 17.291", "Si -1.929 2.729 7.691", "Si -0.005 4.069 7.691", "Si -0.005 5.441 9.600", "Si 1.920 6.801 9.600", "Si -1.930 2.716 11.522", "Si -0.005 4.076 11.520", "Si -0.006 5.434 13.444", "Si 1.919 6.795 13.443", "Si -1.932 2.708 15.368", "Si -0.007 4.069 15.367", "Si -0.007 5.427 17.292", "Si 1.918 6.788 17.290", "H -1.929 7.306 6.473", "H -3.854 4.936 6.473", "H -5.779 7.306 6.474", "H -3.854 10.380 6.474", "H -1.928 1.861 6.475", "H -0.005 4.937 6.475", "Si -1.933 8.146 19.208", "Si -3.857 4.063 19.207", "Si -3.858 5.421 21.129", "Si -1.933 6.781 21.128", "Si -1.933 8.140 23.049", "Si -3.858 4.056 23.047", "Si -3.858 5.416 24.966", "Si -1.933 6.774 24.966", "Si -1.932 8.135 26.882", "Si -3.858 4.049 26.879", "Si 1.917 2.702 19.217", "Si -3.857 9.508 19.215", "Si 3.842 5.422 21.140", "Si -5.782 6.783 21.141", "Si 1.918 2.698 23.069", "Si -3.856 9.504 23.064", "Si 3.845 5.419 24.991", "Si -5.779 6.781 24.996", "Si 1.923 2.699 26.926", "Si -3.850 9.506 26.918", "Si -1.933 2.701 19.216", "Si -0.008 4.062 19.216", "Si -0.009 5.419 21.142", "Si 1.916 6.781 21.139", "Si -1.935 2.693 23.065", "Si -0.010 4.054 23.066", "Si -0.012 5.409 24.994", "Si 1.913 6.771 24.989", "Si -1.940 2.678 26.918", "Si -0.014 4.040 26.921", "Si -3.859 5.416 28.788", "Si -1.930 6.764 28.791", "Si -1.926 8.131 30.692", "Si -3.865 4.043 30.686", "Si -3.851 5.422 32.581", "Si -1.924 6.738 32.580", "Si -1.962 8.180 34.404", "Si -3.839 3.974 34.405", "Si -0.987 8.844 37.219", "Si -2.214 7.024 36.413", "Si 0.006 -0.017 28.844", "Si -5.769 6.794 28.861", "Si 1.949 2.722 30.798", "Si -3.824 9.528 30.777", "Si 0.043 0.063 32.673", "Si -5.722 6.845 32.755", "Si 2.002 2.828 34.684", "Si -3.778 9.666 34.607", "Si -5.163 7.858 36.973", "Si -0.020 5.383 28.857", "Si 1.903 6.750 28.843", "Si -1.969 2.647 30.775", "Si -0.033 3.997 30.784", "Si -0.060 5.313 32.732", "Si 1.864 6.676 32.680", "Si -2.030 2.476 34.652", "Si -0.121 3.927 34.695", "Si -0.415 4.621 36.954", "Si -2.461 1.616 36.905", "Mo -5.220 5.658 38.324", "Si -5.144 5.683 40.937", "Si -2.907 6.113 39.550", "Mo -3.547 10.666 42.209", "Si -5.149 5.676 43.499", "Mo -2.556 3.842 38.354", "Si -2.568 3.868 40.935", "Si -0.336 4.366 39.583", "Mo -0.971 8.854 42.228", "Si -2.573 3.855 43.499", "Zr -0.005 2.046 38.034", "Si -0.010 2.045 40.914", "Si -5.436 7.951 39.587", "Mo 1.595 7.031 42.208", "Si -0.014 2.041 43.491", "Mo -3.202 8.388 38.389", "Si -3.230 8.384 40.947", "Si -0.972 8.854 39.676", "Mo -5.472 7.945 42.213", "Si -3.226 8.399 43.498", "Mo -0.628 6.625 38.354", "Si -0.653 6.574 40.943", "Si -2.278 1.577 39.580", "Mo -2.901 6.122 42.205", "Si -0.647 6.576 43.497", "Mo 1.907 4.768 38.304", "Si 1.909 4.764 40.909", "Si -3.567 10.613 39.585", "Mo -0.325 4.309 42.210", "Si 1.913 4.766 43.499", "Si -3.647 5.191 36.376", "Si -3.538 10.389 36.899", "Si -3.542 10.663 44.831", "Mo 1.913 4.763 46.110", "Si 1.913 4.760 48.731", "Si -3.542 10.659 47.398", "Mo -0.334 4.306 50.021", "Si -0.333 4.304 52.657", "Si 1.913 4.757 51.324", "Si -0.974 8.847 44.837", "Mo -3.220 8.391 46.111", "Si -3.220 8.390 48.731", "Si -0.974 8.845 47.399", "Mo -5.466 7.935 50.020", "Si -5.466 7.933 52.657", "Si -3.220 8.387 51.324", "Si 1.594 7.032 44.831", "Mo -0.654 6.577 46.111", "Si -0.654 6.575 48.732", "Si 1.592 7.029 47.398", "Mo -2.900 6.121 50.022", "Si -2.899 6.118 52.657", "Si -0.653 6.572 51.324", "Si -5.468 7.940 44.832", "Mo -0.012 2.041 46.109", "Si -0.012 2.038 48.731", "Si -5.466 7.938 47.398", "Mo 1.592 7.028 50.022", "Si 1.592 7.026 52.657", "Si -0.012 2.035 51.324", "Si -2.899 6.124 44.832", "Mo -5.146 5.671 46.110", "Si -5.145 5.668 48.731", "Si -2.899 6.123 47.398", "Mo -3.541 10.658 50.021", "Si -3.541 10.655 52.657", "Si -5.145 5.665 51.324", "Si -0.332 4.308 44.832", "Mo -2.577 3.855 46.110", "Si -2.579 3.853 48.731", "Si -0.332 4.308 47.398", "Mo -0.975 8.843 50.021", "Si -0.974 8.841 52.657", "Si -2.578 3.850 51.324"]}, "notes_on_the_results": {"warnings": ["With spin, a site in the interior of Si kept a moment, but the metal turned magnetic too. It is given without spin, and so lies somewhat too high."]}, "run_times": ["r²SCAN relaxation in our DFT code, 16 runs (175 to 350 atoms): 150 to 575 s each on 16 vCPUs (AMD EPYC).", "search of the dopant's sites with the learned potential PET-MAD (175 atoms): 742 s on 16 vCPUs (AMD EPYC).", "r²SCAN single point in our DFT code, 15 runs (2 to 176 atoms): 3 to 655 s each on 16 vCPUs (AMD EPYC).", "HSE06 single point in our DFT code, 6 runs (175 atoms): 222 to 449 s each on 32 vCPUs (AMD EPYC).", "r²SCAN single point in our DFT code, 3 runs (350 atoms): 245 to 354 s each on 32 vCPUs (AMD EPYC).", "r²SCAN band edges of a bulk crystal in our DFT code, 2 runs (2 atoms): 5 s each on 16 vCPUs (AMD EPYC).", "HSE06 band edges of a bulk crystal in our DFT code (2 atoms): 7 s on 16 vCPUs (AMD EPYC)."]}